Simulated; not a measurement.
{"formula": "Tl2ZnSnSe4", "space_group": "I-42m", "property": "effective masses", "method": {"name": "r²SCAN+rVV10 without spin–orbit coupling or phonons, as the bare bands' conductivity masses, averaged over each edge's carriers at 300 K", "program": "The DFT code and BoltzTraP2 26.3.1", "known_error": "Without spin–orbit coupling, masses in compounds of Tl, Pb, Bi, Po or At can be far off, and in our tests on two lead chalcogenides were about four times the measured ones or more."}, "notes": ["A carrier's mass is the harmonic mean over directions.", "The distance to the next band is the least at one k-point, among the states within 0.1 eV of the edge.", "Spin–orbit coupling on its heavy atoms can change the masses markedly.", "Coordinates of k are in the reciprocal axes of the conventional cell.", "The remaining notes are on the crystal's structure and ground state.", "Without spin–orbit coupling, a narrow gap in r²SCAN+rVV10 of a compound of Sb, Te, Hg or Tl can be too wide as well as too narrow.", "With spin–orbit coupling a gap in r²SCAN+rVV10 is usually too narrow, so it needn't be nearer the real one than the gap without."], "values": {"electron_mass_mₑ": 0.43, "electron_masses_by_direction_mₑ": {"in the ab plane": 0.44, "along c": 0.4}, "electron_density_of_states_mass_mₑ": 0.42, "effective_density_of_conduction_states_at_300_K_per_cm3": 6.7e+18, "conduction_bottom_at": "zone-boundary point k = (1, 0, 0)", "distance_to_the_next_conduction_band_eV": 1.23, "hole_mass_mₑ": 0.53, "hole_masses_by_direction_mₑ": {"in the ab plane": 0.38, "along c": 3.0}, "hole_density_of_states_mass_mₑ": 0.76, "effective_density_of_valence_states_at_300_K_per_cm3": 1.7e+19, "valence_top_at": "zone-boundary point k = (1, 0, 0)", "distance_to_the_next_valence_band_eV": 0.87}, "structure": {"cell": {"a": 8.052, "c": 6.609}, "sites": [["Tl", "4c", 0, 0.5, 0], ["Zn", "2a", 0, 0, 0], ["Sn", "2b", 0, 0, 0.5], ["Se", "8i", 0.1679, 0.1679, 0.2448]], "relaxed_in": "r²SCAN+rVV10", "starting_structure": "a calculated one, made by putting other elements into a structure from the Materials Project or the Crystallography Open Database and relaxing it with the learned potential PET-OMat"}, "ground_state": {"method": "r²SCAN+rVV10", "program": "dft", "energy_above_hull_meV_per_atom": 0, "magnetic_order": "none"}, "run_times": {"this_property": ["r²SCAN+rVV10 single point with band energies, 2 runs (8 atoms, 5×5×5 k-mesh): 24 s (bands at 36 k-points) and 24 s (bands at 59 k-points) on 4 vCPUs (Intel Xeon).", "r²SCAN+rVV10 single point with band energies, 4 runs (8 atoms, 5×5×5 k-mesh): from 13 s (bands at 134 k-points) to 16 s (bands at 320 k-points) on 16 vCPUs (Intel Xeon), summing to 56 s.", "BoltzTraP2, band interpolation and Boltzmann transport (8 atoms, 2 bands, 293 irreducible k-points): 11 s on 4 vCPUs (AMD EPYC).", "Together these used 19 vCPU-minutes."]}}